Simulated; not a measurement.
{"subject": "Diffusion of one Al adatom on graphene under 1.5% of biaxial tension", "series": ["Adatoms on graphene under 1.5% of biaxial tension, in which the adatom changes", "Al adatoms on graphene, under strain, in which the biaxial strain changes"], "substrate": "The cell has C₅₀ and one adatom, in 12.46 × 12.46 Å at 60°, and is 15.5 Å high. The sheet is free-standing, with no atom held, and its unstrained r²SCAN+rVV10 lattice constant is 2.455 Å. The clean slab was relaxed in each semilocal method, also from one random shake, which found nothing lower by over 0.02 eV.", "method": {"r²SCAN+rVV10": "Plane-wave PAW in the DFT code, with a cutoff of 450 eV (the middle of a smooth one), 4 × 4 k-points centred on Γ, Gaussian smearing of 0.05 eV extrapolated to zero, and a dipole correction. Spin is collinear, with a free moment. Each site and saddle is converged to 0.03 eV/Å on DFT's own forces, and each saddle's DFT curvature along its path is negative or nearly zero, unless a doubt says otherwise. Forces had an SCF tolerance of 1e-6 eV an atom, which is looser than the default. Each energy had the default, and the program's search for lower electronic states.", "rev-vdW-DF2": "Converged in the same way at its own lattice constant (+0.4%), with a cutoff of 420 eV. Its points began at r²SCAN+rVV10's, and it had no search of its own for other sites or paths.", "PBEsol": "Converged in the same way at its own lattice constant (+0.2%), with a cutoff of 420 eV. Its points began at r²SCAN+rVV10's, and it had no search of its own for other sites or paths.", "search": "The learned potential PET-MAD-S v1.6.0, corrected to this case's 10 r²SCAN+rVV10 points, proposed the structures. From 4 unlike places it found 1 site and traced 1 path between sites. Exchange with the surface's atoms isn't covered. Every energy here is DFT's, but which sites a saddle joins, and the stability of each point in other directions, rest on that corrected potential.", "left_out": "The energies have no zero-point or thermal part, and no spin–orbit coupling. The cell is neutral, and the surface has no defects but those named."}, "known_errors": ["Against 87 measured barriers on flat faces, mostly of metals, r²SCAN+rVV10's median error is 26% (0.08 eV), more often too high than too low, which misses our mark of 20%. Between cases that share an adatom or a substrate and differ by over 0.1 eV, it has the right order in 169 of 186 pairs, with a mean error of 47% of the mean difference. The measurements have errors too, and those of different laboratories sometimes differ severalfold. Only 9 of them aren't on metals (Ge(001), Si(001), TiO2(110), graphene), and there the median error is 31% (0.09 eV), or 26% in PBEsol.", "Against 26 measured adsorption energies of metal atoms, nearly all on metals, r²SCAN+rVV10's median error is 26% (0.53 eV; always guessing the measured median gives 15%), and it binds too strongly in 21. That misses our mark of 10%.", "A harder search from other starts, begun on another potential, was made for 10 random cases of this sort. It changed 1 of 8 barriers by over 0.03 eV (+0.03 eV), and 1 more had a value in only one of the searches. Rearranged structures are only met by chance, and it met one over 0.1 eV below the usual search's lowest in none of those cases. In one its lowest site was 0.4 eV (15%) higher.", "In 5 random cases on sheets, a wider cell changed barriers by a mean of 0.01 eV (2% of their mean size) and at most 0.02 eV, and adsorption energies by a mean of 0.03 eV (1% of their mean size) and at most 0.08 eV. In 1 case the larger cell gave no barrier."], "meanings": "An adsorption energy is from the clean slab and the free atom, and is negative where the atom binds. A barrier for hopping is the highest saddle on the lowest route that was found from the adatom's lowest site to a copy of it, less that site's energy. A structure counts as rearranged, and not as a site, if an atom of the slab has left its place, or if the adatom lies over 2 Å below where it would touch the slab from above (by covalent radii).", "energies_eV": {"barrier for hopping, in the easiest direction": {"r²SCAN+rVV10": 0.102, "rev-vdW-DF2": 0.095, "PBEsol": 0.142}, "adsorption energy": {"r²SCAN+rVV10": -1.139, "rev-vdW-DF2": -1.227, "PBEsol": -1.39}}, "agreement_between_methods": ["The barrier for hopping spans 0.047 eV among these 3 methods, or 42% of their mean size.", "The adsorption energy spans 0.251 eV among these 3 methods, or 20% of their mean size.", "They agree on the sign of each energy that more than one of them gives."], "rates_per_second": {"about": "At 25, 100, 250 and 400 °C, for crossing one copy of that saddle from the site that its barrier counts from, by transition-state theory with no tunnelling or recrossing. Every method takes r²SCAN+rVV10's prefactors, which treat the adatom alone, on a held slab, as a quantum harmonic oscillator. The prefactors haven't been checked against measurements, and an error of 0.1 eV in a barrier changes a rate 49-fold at 25 °C and 5.6-fold at 400 °C.", "hopping, in the easiest direction": {"prefactor": "2.2e12, 2.2e12, 2.2e12, 2.2e12 (from vibrations of 2.0, 2.0 and 7.1 THz at the site, and 1.7 and 7.5 THz across the saddle)", "note": "The barrier is under 3 kT from 100 °C in rev-vdW-DF2, and from 250 °C in r²SCAN+rVV10, and from 400 °C in PBEsol. The motion is then no longer by separate hops, and the rate is only a scale.", "r²SCAN+rVV10": "4.1e10, 9.0e10, 2.2e11, 3.7e11", "rev-vdW-DF2": "5.3e10, 1.1e11, 2.6e11, 4.2e11", "PBEsol": "8.6e9, 2.6e10, 9.2e10, 1.9e11", "fastest_over_slowest": "6.2, 4.3, 2.8, 2.2"}}, "routes_in_r²SCAN+rVV10": {"barrier for hopping, in the easiest direction": "Routes of this height span the whole plane. On the corrected potential one of them has 1 move, of 2.5 Å, and advances by (1.2, 2.2) Å."}, "sites_and_saddles_in_r²SCAN+rVV10": {"lowest site": {"place": "a hexagon's centre", "nearest_neighbours_A": "3 C at 2.54, 3 C at 2.55", "height_over_the_clean_slab's_outermost_atom_A": 2.07, "most_displaced_atom_of_the_slab": "C, by 0.02 Å", "adatom's_Bader_charge_e": 0.84, "adatom's_Hirshfeld_moment_muB": 0.0, "change_in_the_work_function_eV": -1.1, "atoms_around_the_adatom_A": "Al 0.00 0.00 0.00; C -1.25 -0.72 -2.09; C 0.00 -1.45 -2.09; C -1.25 0.73 -2.09; C 1.26 -0.72 -2.09; C 0.00 1.45 -2.09; C 1.26 0.73 -2.09; C -2.50 -1.44 -2.08; C 0.00 -2.89 -2.08; C -2.50 1.45 -2.08; C 2.50 -1.44 -2.08; C 0.00 2.89 -2.08; C 2.50 1.45 -2.08"}, "saddle of the hop": {"energy_over_the_lowest_site_eV": 0.102, "place": "a bond's middle", "nearest_neighbours_A": "2 C at 2.31", "height_over_the_clean_slab's_outermost_atom_A": 2.17, "most_displaced_atom_of_the_slab": "C, by 0.02 Å", "adatom's_Bader_charge_e": 0.83, "adatom's_Hirshfeld_moment_muB": 0.0, "change_in_the_work_function_eV": -1.08, "adatom's_rough_share_of_the_motion_along_the_path": 0.97, "atoms_around_the_adatom_A": "Al 0.00 0.00 0.00; C -0.63 0.37 -2.19; C 0.63 -0.37 -2.19; C -1.88 -0.36 -2.18; C -0.63 1.81 -2.18; C 0.63 -1.81 -2.18; C 1.88 0.36 -2.18; C -1.88 -1.80 -2.17; C -0.62 -2.53 -2.17; C 0.62 2.53 -2.17; C 1.88 1.80 -2.17; C -3.12 0.36 -2.17; C -1.87 2.52 -2.17; C 1.87 -2.52 -2.17; C 3.12 -0.36 -2.17"}}, "clean_surface": {"work_function_eV": {"r²SCAN+rVV10": 4.4, "rev-vdW-DF2": 4.52, "PBEsol": 4.44}}, "free_atom": {"moment_muB": {"r²SCAN+rVV10": 1.0, "rev-vdW-DF2": 1.0, "PBEsol": 1.0}}, "run_times": ["r²SCAN+rVV10 scan of a sheet's lattice constant in the DFT code (2 atoms): 6 s on 8 vCPUs (AMD EPYC).", "r²SCAN+rVV10 relaxation of a clean slab (50 atoms): 68 s on 16 vCPUs (AMD EPYC).", "search for sites and paths on the learned potential PET-MAD-S v1.6.0 (51 atoms): 47 s on 8 vCPUs (Intel Xeon).", "r²SCAN+rVV10 single points that steer the search in the DFT code, 3 runs (51 atoms): 9 to 12 s each on one H100.", "search for sites and paths on the learned potential PET-MAD-S v1.6.0, corrected to the DFT points so far, 2 runs (51 atoms): 125 to 136 s each on 8 vCPUs (AMD EPYC).", "r²SCAN+rVV10 points that settle a minimum, and its search for lower states, in the DFT code (51 atoms): 28 s on one H100.", "r²SCAN+rVV10 points that settle a saddle, and its search for lower states, in the DFT code (51 atoms): 51 s on one H100.", "r²SCAN+rVV10 single point of a clean slab, with the search for lower states, in the DFT code (50 atoms): 101 s on 16 vCPUs (AMD EPYC 9755).", "r²SCAN+rVV10 states of a free atom in the DFT code (1 atoms): 222 s on 8 vCPUs (AMD EPYC).", "r²SCAN+rVV10 single points for the adatom's vibrations in the DFT code, 2 runs (51 atoms): 14 to 18 s each on one H100.", "rev-vdW-DF2 scan of a sheet's lattice constant in the DFT code (2 atoms): 8 s on 8 vCPUs (AMD EPYC).", "rev-vdW-DF2 relaxation of a clean slab, 2 runs (50 atoms): 16 to 92 s each on 16 vCPUs (AMD EPYC, AMD EPYC 9755).", "rev-vdW-DF2 single point of a clean slab, with the search for lower states, in the DFT code (50 atoms): 80 s on 16 vCPUs (AMD EPYC 9755).", "rev-vdW-DF2 states of a free atom in the DFT code (1 atoms): 147 s on 8 vCPUs (AMD EPYC).", "rev-vdW-DF2 points that settle a minimum, and its search for lower states, in the DFT code (51 atoms): 24 s on one H100.", "rev-vdW-DF2 points that settle a saddle, and its search for lower states, in the DFT code (51 atoms): 73 s on one H100.", "PBEsol scan of a sheet's lattice constant in the DFT code (2 atoms): 5 s on 8 vCPUs (AMD EPYC).", "PBEsol relaxation of a clean slab, 2 runs (50 atoms): 7 to 94 s each on 16 vCPUs (AMD EPYC, AMD EPYC 9755).", "PBEsol single point of a clean slab, with the search for lower states, in the DFT code (50 atoms): 57 s on 16 vCPUs (AMD EPYC 9755).", "PBEsol states of a free atom in the DFT code (1 atoms): 65 s on 8 vCPUs (AMD EPYC).", "PBEsol points that settle a minimum, and its search for lower states, in the DFT code (51 atoms): 20 s on one H100.", "PBEsol points that settle a saddle, and its search for lower states, in the DFT code (51 atoms): 38 s on one H100."]}